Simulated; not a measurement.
{"formula": "Cs2SnI5Cl", "space_group": "I4mm", "property": "electric field gradients and quadrupole couplings", "method": {"name": "r²SCAN+rVV10", "program": "dft", "known_error": "In our tests on 74 crystals, 83 quadrupole couplings of various elements lay typically 10% from the measured ones, and within 25% four times in five, though small ones can be far off."}, "notes": ["The gradients are for atoms at rest. Vzz is the tensor's principal value of largest size. A coupling is the size of eQVzz/h, for the isotope's tabulated quadrupole moment Q (Stone, IAEA, INDC(NDS)-0833, 2021). A site's number counts its element's sites in the structure's order.", "Spin–orbit coupling is left out, which can move the gradients at and beside Sn and I. In our tests it moved some heavy elements' by next to nothing, and Bi's in Bi₂Se₃ by over half."], "caution": "The crystal's structure or ground state is in some doubt; see the notes after the results.", "structure": {"cell": {"a": 8.158, "c": 11.337}, "sites": [["Cs", "4b", 0, 0.5, 0], ["Sn", "2a", 0, 0, 0.2473], ["I", "2a", 0, 0, 0.5006], ["I", "8c", 0.2484, 0.2484, 0.2487], ["Cl", "2a", 0, 0, 0.0289]], "relaxed_in": "r²SCAN+rVV10", "starting_structure": "a calculated one from the Alexandria database"}, "values": {"sites": {"Cs": {"Vzz_1e21_V_per_m2": 1.16, "asymmetry": 0.05, "isotope": "133Cs", "quadrupole_coupling_size_MHz": 0.096, "highest_NQR_line_MHz": 0.021}, "Sn": {"Vzz_1e21_V_per_m2": 0.122, "asymmetry": 0.0}, "I1": {"Vzz_1e21_V_per_m2": 56.3, "asymmetry": 0.0, "isotope": "127I", "quadrupole_coupling_size_MHz": 937, "highest_NQR_line_MHz": 281}, "I2": {"Vzz_1e21_V_per_m2": 55.3, "asymmetry": 0.0, "isotope": "127I", "quadrupole_coupling_size_MHz": 920, "highest_NQR_line_MHz": 276}, "Cl": {"Vzz_1e21_V_per_m2": 17.2, "asymmetry": 0.0, "Vzz_axis": "along c (towards a neighbouring Sn)", "isotope": "35Cl", "quadrupole_coupling_size_MHz": 34.0, "highest_NQR_line_MHz": 17.0}}}, "ground_state": {"method": "r²SCAN+rVV10", "program": "dft", "energy_above_hull_meV_per_atom": 16, "magnetic_order": "none"}, "notes_on_the_results": {"notes": ["By Löwdin's projections, Cl's p orbital along the axis of Vzz holds 1.61 electrons, and the two across it 1.92 each on average. These counts move charge from anions to cations, so they compare only between sites with like neighbours, and to about 0.03 electron. In our tests such counts followed large changes of a gradient, but not always those of about 10%.", "The remaining notes are on the crystal's structure and ground state.", "In r²SCAN+rVV10, a gap as narrow as this crystal's is often half the real one, or less."]}, "run_times": {"this_property": ["r²SCAN+rVV10 single point with electric field gradients (9 atoms, 5×5×5 k-mesh): 44 s on 4 vCPUs (Intel Xeon).", "r²SCAN+rVV10 single point (9 atoms, 5×5×5 k-mesh): 62 s on 4 vCPUs (Intel Xeon).", "Together these used 7.1 vCPU-minutes."]}}